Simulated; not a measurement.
{"material": "amorphous Si₇₃C₁₁H₁₁O₅ at 2.249 g/cm³", "family": "covalent amorphous films", "design": {"base": "Si", "second": "O", "second_percent": 5, "third": "H", "third_percent": 11, "fourth": "C", "fourth_percent": 11, "packing": 96}, "nominal_atomic_percent": {"C": 11.0, "H": 11.0, "O": 5.0, "Si": 73.0}, "method": "One cell of this glass, which learned potentials quenched from the melt and DFT then relaxed. One cell's values scatter about the glass's. Springs hindered gas molecules from forming while it was hot, and O from bonding to C or H. The density is an input. So fast a quench leaves far more dangling bonds than a real film has, and the composition may really crystallise or unmix. VASP then calculated the cells in r²SCAN+rVV10 at one k-point, without spin. A cell counts as relaxed if no force is over 0.15 eV/Å. A learned potential proposes how the ions follow a strain or a field, and directions in which it slides are pinned. That can leave one cell's modulus a fifth too high. The moduli are Voigt's averages, an upper bound. Neighbours are counted within 0.4 Å of the sum of their covalent radii but not across four-membered rings, and their means are over the atoms other than hydrogen. The mean bond length averages each kind of bond's median, and leaves out bonds to hydrogen. The formation energy is from the elements' crystals and molecules, whose runs had their own cutoff and k-meshes, with no correction. The electrons' responses are plain r²SCAN's. The spectrum is of independent electrons on a finer mesh, with the empty bands raised by HSE06's shift. The index is at 633 nm, from ε∞ in a finite field, with that spectrum's dispersion. A defect's absorption can pull a cell's index below √ε∞.", "check_against_measurements": {"summary": "Against measurements on deposited films, at their measured densities, this method's mean error, and its root-mean-square error in a change, were: Young's modulus 15% high and 31% (9 cases, and 4 with no value); index 31% high and 76% (10 cases, and 7 with no value); dielectric constant κ 4% low and 23% (13 cases, and 1 with no value). Over amorphous materials of all sorts, they were 1% high and 2% for 50 bond lengths, and 1% high and 13% for 53 coordination numbers. The index did no better than predicting no change. No formation energy or thermal conductivity was compared.", "properties": {"Young's modulus": {"bar": "missed, with an error in a change of 31%, against a bar of 22% and 143% for predicting no change", "least_change_taken_as_resolved": "37%"}, "dielectric constant κ": {"bar": "missed, with an error in a change of 23%, against a bar of 15% and 40% for predicting no change", "least_change_taken_as_resolved": "27%"}, "mean bond length": {"bar": "missed, with an error in a change of 2.7% among films, against a bar of 2% and 22% for predicting no change", "least_change_taken_as_resolved": "4%"}, "mean coordination number": {"bar": "missed, with an error in a change of 13% (15% among films), against a bar of 10% and 69% for predicting no change", "least_change_taken_as_resolved": "17%"}}, "failed": {"refractive index": "an error in a change of 76%, against a bar of 3.5% and 18% for predicting no change"}}, "atoms_in_the_cell": {"C": 12, "H": 12, "O": 5, "Si": 79}, "density_g_per_cm3": 2.249, "youngs_modulus_gpa": 111.225, "mean_coordination": 3.812, "mean_bond_length_angstrom": 2.231, "formation_energy_ev_per_atom": 0.076, "pressure_gpa": 0.338, "bulk_modulus_gpa": 71.136, "shear_modulus_gpa": 44.87, "hse06_gap_between_levels_at_gamma_ev": 0.304, "failures": ["It gave no response to a field. Its gap in r²SCAN is under 0.25 eV, which is too narrow for a finite field."], "structure_from_the_learned_potential": {"cubic_cell_side_angstrom": 12.193, "positions_angstrom": {"C": [[6.983, 11.408, 11.929], [7.565, 0.202, 8.114], [9.897, 1.123, 10.394], [7.272, 0.542, 6.661], [10.387, 0.968, 1.279], [3.249, 11.346, 4.892], [6.003, 10.6, 6.084], [6.673, 11.881, 5.791], [3.253, 0.827, 0.386], [3.997, 8.397, 5.227], [8.291, 11.454, 0.066], [5.765, 11.521, 11.716]], "H": [[3.272, 12.16, 1.067], [5.845, 12.111, 2.233], [9.581, 9.951, 4.161], [6.622, 12.188, 4.747], [8.018, 11.4, 8.15], [8.514, 5.256, 3.84], [2.71, 11.391, 3.942], [6.647, 0.129, 8.708], [3.624, 0.153, 5.106], [4.302, 10.283, 1.996], [5.733, 10.572, 7.134], [5.462, 10.155, 3.628]], "O": [[0.294, 4.382, 7.494], [6.259, 9.653, 8.899], [11.969, 11.204, 2.624], [3.542, 2.313, 4.678], [10.204, 0.366, 4.063]], "Si": [[7.075, 9.066, 5.786], [11.346, 5.418, 3.004], [1.169, 5.851, 1.755], [7.613, 4.382, 0.961], [5.544, 5.948, 3.58], [3.3, 8.96, 11.66], [4.66, 10.144, 4.866], [8.247, 8.238, 1.875], [4.769, 5.469, 6.992], [6.715, 4.103, 7.056], [8.329, 5.26, 10.09], [0.538, 7.446, 10.21], [11.102, 3.919, 8.259], [10.715, 11.632, 10.112], [12.013, 2.02, 1.141], [9.227, 9.983, 0.617], [3.481, 5.756, 8.96], [4.414, 0.324, 11.124], [5.968, 7.441, 1.811], [0.275, 11.223, 11.614], [6.733, 6.916, 10.415], [5.468, 7.264, 5.565], [3.288, 10.812, 9.96], [8.808, 8.747, 7.263], [9.771, 3.222, 5.844], [7.458, 2.218, 3.607], [8.752, 1.476, 8.897], [0.614, 8.429, 3.872], [1.839, 11.761, 8.242], [0.848, 5.758, 6.708], [9.833, 5.884, 8.486], [4.41, 3.989, 11.921], [11.685, 11.85, 8.054], [2.813, 2.97, 3.292], [9.51, 7.249, 5.565], [11.709, 6.66, 4.972], [1.515, 1.013, 11.88], [3.125, 5.439, 3.379], [7.629, 8.843, 9.368], [1.534, 2.286, 9.882], [2.13, 10.668, 6.258], [7.374, 4.5, 3.242], [3.962, 2.295, 1.357], [4.078, 8.85, 1.703], [8.595, 8.833, 4.074], [10.95, 9.734, 7.297], [11.782, 12.044, 4.037], [10.902, 3.301, 3.799], [9.102, 0.939, 12.102], [7.571, 2.213, 5.895], [11.409, 3.87, 11.981], [5.992, 1.385, 2.052], [4.636, 9.275, 8.803], [0.883, 5.469, 11.606], [0.985, 9.008, 11.867], [1.844, 7.221, 8.214], [0.096, 7.964, 1.608], [2.563, 4.293, 10.543], [0.626, 2.053, 3.447], [2.809, 5.002, 5.729], [2.941, 7.916, 3.717], [10.149, 6.844, 1.5], [9.657, 1.507, 2.957], [4.454, 7.432, 10.198], [11.308, 2.485, 10.116], [10.537, 1.697, 7.406], [8.732, 5.283, 6.521], [2.864, 1.631, 8.045], [0.064, 10.142, 5.372], [7.196, 2.21, 0.233], [5.95, 5.805, 0.172], [2.605, 2.707, 6.035], [5.647, 2.42, 10.68], [9.533, 9.593, 10.491], [9.512, 5.183, 12.158], [10.779, 8.032, 9.104], [11.063, 11.379, 1.261], [3.21, 8.75, 6.926], [7.284, 3.313, 9.218]]}}, "structure_relaxed_by_dft": {"cubic_cell_side_angstrom": 12.193, "positions_angstrom": {"C": [[7.006, 11.399, 11.854], [7.624, 0.186, 8.095], [9.927, 1.174, 10.405], [7.255, 0.526, 6.652], [10.405, 0.964, 1.263], [3.187, 11.277, 4.794], [5.954, 10.59, 6.081], [6.61, 11.881, 5.796], [3.29, 0.838, 0.401], [3.982, 8.367, 5.207], [8.304, 11.455, 0.036], [5.792, 11.509, 11.6]], "H": [[3.361, 12.174, 1.091], [5.785, 12.091, 2.159], [9.565, 9.962, 4.191], [6.497, 0.033, 4.764], [8.115, 11.395, 8.105], [8.514, 5.186, 3.846], [2.636, 11.231, 3.845], [6.728, 0.069, 8.725], [3.521, 0.115, 4.941], [4.25, 10.287, 2.014], [5.674, 10.568, 7.132], [5.48, 10.09, 3.614]], "O": [[0.426, 4.416, 7.602], [6.264, 9.663, 8.921], [11.969, 11.187, 2.627], [3.511, 2.244, 4.729], [10.167, 0.352, 4.037]], "Si": [[7.055, 9.064, 5.811], [11.325, 5.416, 3.01], [1.158, 5.86, 1.777], [7.624, 4.374, 0.97], [5.56, 5.956, 3.589], [3.313, 8.966, 11.646], [4.639, 10.124, 4.833], [8.256, 8.255, 1.892], [4.784, 5.46, 7.003], [6.726, 4.096, 7.028], [8.344, 5.252, 10.049], [0.538, 7.46, 10.213], [11.255, 3.893, 8.396], [10.751, 11.673, 10.1], [12.045, 2.002, 1.162], [9.247, 9.987, 0.623], [3.466, 5.748, 8.945], [4.44, 0.356, 11.105], [5.985, 7.469, 1.837], [0.29, 11.232, 11.613], [6.764, 6.92, 10.435], [5.475, 7.249, 5.576], [3.294, 10.856, 9.92], [8.773, 8.736, 7.294], [9.669, 3.172, 5.752], [7.413, 2.177, 3.59], [8.796, 1.5, 8.87], [0.584, 8.416, 3.877], [1.799, 11.741, 8.183], [0.855, 5.766, 6.721], [9.909, 5.827, 8.469], [4.418, 4.034, 11.927], [11.639, 11.927, 8.004], [2.79, 2.882, 3.338], [9.484, 7.239, 5.58], [11.681, 6.636, 5.0], [1.546, 1.006, 11.912], [3.16, 5.425, 3.383], [7.647, 8.887, 9.426], [1.52, 2.293, 9.952], [2.098, 10.638, 6.213], [7.35, 4.472, 3.245], [3.964, 2.338, 1.369], [4.065, 8.848, 1.694], [8.589, 8.831, 4.097], [10.895, 9.751, 7.29], [11.745, 12.028, 4.039], [10.852, 3.302, 3.76], [9.111, 0.941, 12.09], [7.499, 2.191, 5.85], [11.448, 3.912, 12.129], [5.975, 1.368, 2.028], [4.645, 9.271, 8.789], [0.91, 5.496, 11.618], [0.995, 9.019, 11.877], [1.845, 7.237, 8.21], [0.067, 7.97, 1.6], [2.573, 4.298, 10.555], [0.582, 2.028, 3.461], [2.82, 5.023, 5.729], [2.903, 7.905, 3.698], [10.124, 6.847, 1.491], [9.636, 1.506, 2.923], [4.468, 7.416, 10.163], [11.328, 2.56, 10.259], [10.571, 1.846, 7.398], [8.772, 5.236, 6.523], [2.824, 1.607, 8.117], [0.016, 10.109, 5.377], [7.197, 2.208, 0.235], [5.985, 5.834, 0.189], [2.688, 2.722, 6.119], [5.655, 2.455, 10.685], [9.558, 9.639, 10.515], [9.511, 5.182, 12.148], [10.767, 8.028, 9.105], [11.077, 11.377, 1.252], [3.207, 8.745, 6.916], [7.301, 3.304, 9.201]]}}, "run_times": ["melt and quenches on learned NEPs in LAMMPS, and an anneal on PET-MAD-S 1.6, 6 runs (108 to 110 atoms): 5,171 to 7,613 s each on 4 vCPUs (AMD EPYC).", "r²SCAN+rVV10 relaxation in VASP, 6 runs (108 to 110 atoms): 399 to 1,557 s each on 16 vCPUs (AMD EPYC, Intel Xeon).", "a step, with no result, 4 runs: 63 to 5,773 s each on 16 vCPUs (AMD EPYC, Intel Xeon).", "r²SCAN+rVV10 elastic constants in VASP, 6 runs (108 to 110 atoms): 1,373 to 1,902 s each on 16 vCPUs (AMD EPYC, Intel Xeon).", "HSE06 levels in VASP, 4 runs (108 to 110 atoms): 113 to 218 s each on 16 vCPUs (AMD EPYC, Intel Xeon).", "r²SCAN optical spectrum in VASP, 4 runs (108 to 110 atoms): 506 to 1,278 s each on 16 vCPUs (AMD EPYC, Intel Xeon)."]}